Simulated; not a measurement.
{"formula": "La6Ag2Au", "space_group": "P-3m1", "property": "Mössbauer parameters", "of": {"nucleus": "197Au"}, "method": {"name": "r²SCAN", "program": "dft", "known_error": "Those of linear gold(I) were 11 to 38% too small, and those of square-planar gold(III) up to 1.9 mm/s off, most of all where the measured one is near zero."}, "notes": ["Spin–orbit coupling is left out, which can move the gradients at and beside Au. In our tests it moved some heavy elements' by next to nothing, and Bi's in Bi₂Se₃ by over half.", "The line was fitted to shifts from −1.47 to +2.45 mm/s, so one outside that range may be further off."], "values": {"sites": {"Au": {"isomer_shift_mm_per_s": null, "quadrupole_splitting_mm_per_s": 1.36, "Vzz_1e21_V_per_m2": 12.8, "asymmetry": 0, "Vzz_axis": "along c (towards a neighbouring La)"}}}, "structure": {"cell": {"a": 5.535, "c": 10.333}, "sites": [["La", "2c", 0, 0, 0.3111], ["La", "2d", "1/3", "2/3", 0.1042], ["La", "2d", "1/3", "2/3", 0.4928], ["Ag", "2d", "1/3", "2/3", 0.7916], ["Au", "1a", 0, 0, 0]], "relaxed_in": "r²SCAN", "starting_structure": "a calculated one from the Alexandria database"}, "ground_state": {"method": "r²SCAN", "program": "dft", "energy_above_hull_meV_per_atom": null, "magnetic_order": "none"}, "notes_on_the_results": {"notes": ["The parameters are for atoms at rest. Velocities are for the γ ray of 77.3 keV. The splitting has the sign of eQVzz, for the ground level's tabulated quadrupole moment Q of +547 mb (Stone, IAEA, INDC(NDS)-0833, 2021).", "At Au the isomer shift comes out as +6.47 mm/s.", "By Löwdin's projections in the DFT code, Au's d orbitals hold 9.62 electrons, and dxy + dx²−y² − (dxz + dyz)/2 − dz² is +0.01, with z along the axis of Vzz. These counts move charge from anions to cations, so they compare only between sites with like neighbours, and to about 0.03 electron. A positive imbalance makes Vzz more positive, but uneven p orbitals, which aren't counted, often outweigh it.", "The isomer shift is against a source in Pt, from the density at the nucleus by a straight line that is fitted to the measured shifts of 12 sites. It misses those by nearly a fifth of their range, so the shift isn't given as a value.", "The remaining notes are on the crystal's structure and ground state.", "We don't give the energy above the hull, which is in doubt."]}, "run_times": {"this_property": ["r²SCAN single point with electric field gradients (9 atoms, 1,800 k-points): 2.1 min on 4 vCPUs (Intel Xeon).", "r²SCAN single point with electric field gradients on a coarser k-mesh as a check (9 atoms, 972 k-points): 3.2 min on 4 vCPUs (Intel Xeon).", "r²SCAN single point (9 atoms, 405 k-points): 35 s on 4 vCPUs (AMD EPYC).", "Together these used 24 vCPU-minutes."]}}